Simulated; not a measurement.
{"step": "Sc(Me-amd)* + H* → Sc* + HMe-amd*", "abbreviations": {"HMe-amd": "N,N'-dimethylacetamidine, C4H10N2", "Me-amd": "N,N'-dimethylacetamidinate, C4H9N2"}, "face": "Al₃Sc(111)", "about": "Part of a network of reactions for the thermal atomic layer deposition of Al3Sc on itself. The slab was cut from the crystal at rev-vdW-DF2's lattice (a = 4.094 Å), and is 7.3 Å thick, with its lowest 50% of atoms held and Al and Sc outermost. In rev-vdW-DF2 it had the lowest surface energy of 9 endings of 5 low-index faces that aren't polar, each in its smallest cell, at chemical potentials midway between those of the film's equilibria with its two neighbouring solids. In rev-vdW-DF2's tests of this slab with Cl, CO and an adatom, a finer k-mesh than the energies' moved an energy of adsorption by up to 0.03 eV (2.3%), a wider cell (where the site was the same) by 0.04 eV (2.8%), and more held layers by 0.11 eV (7.6%), where the percentages are of those energies' mean size.", "method": "Plane-wave PAW DFT in our DFT code. rev-vdW-DF2 made the structures and vibrations, from starts that learned potentials proposed, and r²SCAN+rVV10, optB88-vdW and RPBE are single points on those structures. optB88-vdW is close kin to rev-vdW-DF2, so their agreement shows little, and RPBE has no dispersion, so it binds large fragments too weakly. A star marks what is adsorbed. Each fragment is alone in its cell on a clean face, where a film that grows is crowded and rough. Energies are electronic, with no zero-point energy unless they say so. The slab is Al48Sc16, with its lowest 32 atoms held, in a cell of 1.16 nm² by 25 Å, with a dipole correction. Its k-mesh is 2×2 shifted for structures and 3×3 shifted for energies, which are extrapolated from a Gaussian smearing of 0.2 eV. Each energy had a search for lower electronic states. rev-vdW-DF2's also tested for a magnet, and the other methods have spin only where it found one. Wavenumbers are with the slab held still, so by the reduced mass the stretch of a bond to one of its atoms is too low, by up to about half where that atom is much the lighter. Reactants and products are each at their lowest found, and apart, from runs that aren't among those timed here. Atoms count as bonded within 1.22 times the sum of their covalent radii plus 0.1 Å, and hollows of different stacking aren't told apart.", "search": "The learned potential PET-MAD began 64 scans, and refined the lowest, which it also tried at 24 other places. Another learned potential climbed from 32 copies of the lowest tops. DFT tried 2 of the lowest paths, and a lower one may exist. Moves between sites and conformers are taken to be faster than the step. One calculator jumped between all these structures, which is the likely cause of any warning on its trajectory's energy.", "known_errors": ["Against 15 barriers of small molecules on Ru, Rh, Ir and NiAl, derived from measurements (three are those of functionals that match molecular beams, one of them RPBE), the mean absolute error was 0.41 eV (46% of the mean size) in rev-vdW-DF2, 0.50 (55%) in r²SCAN+rVV10, 0.35 (39%) in optB88-vdW and 0.16 (18%) in RPBE. On average rev-vdW-DF2 put the 7 from the gas 0.56 eV (77%) too low, the 5 splittings on the surface 0.29 eV (31%) too low and the 3 recombinations 0.28 eV (22%) too high. In rev-vdW-DF2, 29 differences between them of over 0.2 eV (0.87 on average) were 58% off, and 86% had the right sign. So rev-vdW-DF2 missed our pass mark (0.2 eV and 25%, with differences under 50% off and 85% right in sign). RPBE met it. Trends between faces are barely tested. No measured case had a halogen, a precursor or a large ligand, or was on Mo or a silicide.", "In all 26 whole reactions that were checked against tabulated enthalpies (of metal halides, carbonyls and RuO₄), all four methods put the way from the gaseous precursor to the film too far uphill, by a mean 1.6 to 1.9 eV a molecule (47% to 57% of the mean size). Their spread doesn't show this error, and how it's shared among the steps is unknown.", "A random 162 steps were searched again on PET-MAD alone, about three times as hard and from another seed. In rev-vdW-DF2 its top was over 0.1 eV lower (about 14% of a typical barrier) in 24, and that much higher in 11. Only 10 of the lower ones were converged saddles that lead to the products, and those were at most 0.5 eV lower.", "As a test of the program alone, VASP made r²SCAN+rVV10 single points on the same structures for 1099 steps of smaller fragments without spin. Its barriers differed from our DFT code's by a mean 0.004 eV (0.6% of their mean size), and by at most 0.03."], "outcome": "The top is a saddle that was converged on DFT's forces, with a negative curvature along its mode. DFT relaxations from its two sides gave the structures before and after it. Those could stop at 0.05 eV/Å, so either may be a shelf and no true minimum. It's the highest point of a path of several stages, not all of which DFT followed.", "top_above_the_reactants_eV": {"rev-vdW-DF2": 2.35, "r²SCAN+rVV10": 2.63, "optB88-vdW": 2.4, "RPBE": 2.51, "range": "0.28 eV, 11% of their mean size (0.28 eV without RPBE)"}, "reaction_energy_eV": {"rev-vdW-DF2": 1.52, "r²SCAN+rVV10": 1.69, "optB88-vdW": 1.58, "RPBE": 2.1, "range": "0.58 eV, 34% of their mean size (0.17 eV without RPBE)", "signs": "agree"}, "rates": {"about": "By transition-state theory, at kT/h over the highest in free energy of the top and the two sides, with no tunnelling, diffusion or count of equivalent paths. Where two fragments meet, a constant is per site, and is to be multiplied by both coverages. The adsorbate's atoms vibrate harmonically on a rigid slab, with imaginary modes and those under 50 cm⁻¹ raised to that, which understates the entropy of what is loosely bound.", "°C": [200, 300, 400], "forward": {"rev-vdW-DF2_zero_point_change_to_the_top_eV": 0.14, "rev-vdW-DF2_prefactor_over_the_top_at_300_°C_per_s": "3.5e+11", "log10_rate_constant_per_s": {"rev-vdW-DF2": [-14.9, -10.3, -7.1], "r²SCAN+rVV10": [-18.0, -12.9, -9.3], "optB88-vdW": [-15.5, -10.8, -7.5], "RPBE": [-16.7, -11.8, -8.4], "range": [3.1, 2.6, 2.2], "range_without_RPBE": [3.1, 2.6, 2.2]}}, "backward": {"rev-vdW-DF2_zero_point_change_to_the_top_eV": -0.02, "rev-vdW-DF2_prefactor_over_the_top_at_300_°C_per_s": "5.2e+13", "log10_rate_constant_per_s": {"rev-vdW-DF2": [5.1, 6.6, 7.7], "r²SCAN+rVV10": [3.8, 5.6, 6.8], "optB88-vdW": [5.3, 6.8, 7.8], "RPBE": [9.5, 10.3, 10.8], "range": [5.7, 4.7, 4.0], "range_without_RPBE": [1.5, 1.2, 1.0]}}}, "in_rev-vdW-DF2": {"apart": {"Sc(Me-amd)*": "Sc to 3 Al", "H*": "H to 2 Al and 1 Sc", "Sc*": "Sc to 3 Al", "HMe-amd*": "N to 1 Al and 1 Sc; C to 1 Al and 1 Sc; N to 1 Sc"}, "along_the_path": {"before": {"eV_against_the_top_on_the_structures_mesh": -0.84, "parting_Sc1–N6_Å": 2.27, "forming_N6–H17_Å": 1.06, "bonded": "Sc to 3 Al and 1 Sc; N to 1 Sc; N to 1 Al"}, "top": {"eV_against_the_top_on_the_structures_mesh": 0.0, "parting_Sc1–N6_Å": 3.25, "forming_N6–H17_Å": 1.07, "bonded": "Sc to 3 Al and 1 Sc; N to 1 Al"}, "after": {"eV_against_the_top_on_the_structures_mesh": -0.02, "parting_Sc1–N6_Å": 3.91, "forming_N6–H17_Å": 1.06, "bonded": "Sc to 3 Al; N to 1 Al"}}, "at_the_top": {"bonds_to_the_slab_Å": {"Sc1–Al(s)": [2.68, 2.73, 2.8], "Sc1–Sc(s)": [3.59], "N12–Al(s)": [2.06]}, "own_bonds_Å": {"C2–N6": 1.47, "N6–C7": 1.39, "C7–C8": 1.5, "C7–N12": 1.31, "N12–C13": 1.47}, "bader_charge_e": 0.44, "bader_charges_e": {"Sc1": 0.84, "C2": 0.31, "N6": -1.12, "C7": 0.96, "C8": 0.01, "N12": -1.31, "C13": 0.31}, "work_function_eV": {"clean": 4.43, "with_it": 2.66}, "d_band_centre_of_the_bonded_atoms_when_clean_eV": 1.95, "largest_move_of_a_slab_atom_Å": 0.41, "wavenumbers_cm-1": "18i 54 62 80 108 128 131 145 164 177 193 211 220 289 306 387 491 519 552 764 914 987 1000 1024 1061 1080 1105 1116 1154 1328 1335 1355 1376 1410 1411 1425 1430 1435 1445 1448 1534 2573 2902 2908 2925 2959 2972 2978 3003 3009 3052", "structure_Å": "Sc1 0.00 0.00 1.82; C2 -3.30 -0.92 3.41; H3 -2.65 -0.12 3.79; H4 -4.05 -0.45 2.75; H5 -3.81 -1.41 4.25; N6 -2.54 -1.87 2.57; C7 -1.74 -2.84 3.16; C8 -1.39 -2.69 4.61; H9 -2.06 -3.30 5.24; H10 -0.36 -3.04 4.80; H11 -1.47 -1.66 4.96; N12 -1.34 -3.85 2.43; C13 -0.61 -4.94 3.10; H14 -1.08 -5.21 4.06; H15 0.45 -4.68 3.26; H16 -0.65 -5.82 2.45; H17 -3.18 -2.34 1.86; Sc(s) -2.67 -1.34 -0.17; Al(s) 0.15 -1.65 -0.28; Al(s) -1.43 1.25 -0.13; Al(s) 1.72 1.20 -0.04; Al(s) -1.31 -3.93 0.38"}}, "run_times": ["a search for a fragment's poses with the learned potential PET-MAD (80 atoms): 740 s on 16 vCPUs (Intel Xeon).", "a search for a step's saddles with the learned potential PET-MAD (81 atoms): 5,673 s on 16 vCPUs (AMD EPYC).", "rev-vdW-DF2 search for a saddle and its ends in our DFT code, with the learned potential PET-MAD choosing the steps (81 atoms): 3,127 s on 16 vCPUs (AMD EPYC).", "rev-vdW-DF2 relaxation of a slab in our DFT code (64 atoms): 17 s on 16 vCPUs (AMD EPYC).", "rev-vdW-DF2 single point on a slab in our DFT code, with a search for lower electronic states, 3 runs (64 to 81 atoms): 14 to 178 s each on 16 vCPUs (AMD EPYC).", "r²SCAN+rVV10 single point on a slab in our DFT code, with a search for lower electronic states, 2 runs (64 to 81 atoms): 59 to 281 s each on 16 vCPUs (AMD EPYC, Intel Xeon).", "optB88-vdW single point on a slab in our DFT code, with a search for lower electronic states, 2 runs (64 to 81 atoms): 23 to 43 s each on 16 vCPUs (AMD EPYC).", "RPBE single point on a slab in our DFT code, with a search for lower electronic states, 2 runs (64 to 81 atoms): 12 to 29 s each on 16 vCPUs (AMD EPYC).", "searches for saddles and their ends with a learned potential, and not DFT (81 atoms): 9 s on one shared H100.", "rev-vdW-DF2 force constants of an adsorbate by finite differences in our DFT code, 3 runs (81 atoms): 365 to 396 s each on 16 vCPUs (AMD EPYC)."]}